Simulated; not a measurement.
{"formula": "Rb3VF6", "space_group": "C2/m", "property": "refractive index and optical absorption", "method": {"name": "r²SCAN+U by independent particles, moved to HSE06's gap, without excitons, local fields, phonons or spin–orbit coupling", "program": "dft", "known_error": "We have no test on magnets, and in our tests on 54 other crystals with direct gaps over 1.2 eV, it missed the refractive index measured below the gap by 3% on average."}, "notes": ["In a magnet one shift for all transitions is crude, and those within an ion's own shell, which colour many such crystals, are missing.", "The onsets share the error of HSE06's gap. In our tests on 44 magnetic insulators of 3d metals, HSE06 missed the measured gap, mostly an edge of absorption, by 0.7 eV on average, and was usually too wide.", "Coordinates of k are in the reciprocal axes of the conventional cell.", "The remaining notes are on the crystal's structure and ground state.", "In our tests on five chlorides and bromides, the gap in r²SCAN with a U was up to 1.5 eV too narrow. We have tested no fluoride, whose gap may be several eV too narrow.", "r²SCAN+U can choose the wrong magnetic order, or give one to a crystal that really has none.", "With a U, an order of the d orbitals can distort a crystal far more than it really does."], "caution": "The crystal's structure or ground state is in some doubt; see the notes after the results.", "values": {"refractive_index_at_long_wavelengths": 1.45, "electronic_permittivity": 2.1, "refractive_index_at_589_nm": 1.46, "birefringence_at_long_wavelengths": 0.003, "birefringence_at_589_nm": 0.003, "abbe_number": 86, "onset_of_direct_absorption_at_1_per_μm_eV": 7.58, "onset_above_band_gap_eV": 3.87, "onset_of_direct_absorption_at_10_per_μm_eV": 7.63, "direct_absorption_at_589_nm_per_μm": 0, "efficiency_of_an_ideal_solar_cell_0.5_μm_thick_by_direct_absorption_percent": 0.1}, "structure": {"cell": {"a": 10.83, "b": 6.266, "c": 6.544, "beta": 123.47}, "sites": [["Rb", "2a", 0, 0, 0], ["Rb", "4i", 0.2405, 0, 0.732], ["V", "2d", 0, 0.5, 0.5], ["F", "4i", 0.2973, 0, 0.2128], ["F", "8j", 0.0514, 0.2805, 0.3477]], "relaxed_in": "r²SCAN+U (U = 1 eV on V)", "starting_structure": "a calculated one from the Materials Cloud three-dimensional crystals database, as copied in the data set Massive Atomic Diversity"}, "ground_state": {"method": "r²SCAN+U", "program": "dft", "energy_above_hull_meV_per_atom": 0, "magnetic_order": "ferromagnetic", "kind_of_order_is_decided_in_this_method": false}, "notes_on_the_results": {"notes": ["Every transition is moved up by 1.83 eV, which makes the least direct gap 3.72 eV, as in HSE06. That is also its band gap, to within 0.02 eV.", "The transition across r²SCAN+U's least direct gap, at the zone-boundary point k = (1, 0, 0), is forbidden or nearly so: its Kane energy 2|p|²/m is under 0.01 eV. No transition at that point up to 3.0 eV higher has a mean Kane energy of 1 eV.", "Direct absorption that is under 1 per μm, but can still matter in a thick piece, begins at the least direct gap of 3.72 eV.", "Some polarisation reaches 1 per μm at 7.38 eV, and at 7.60 eV all of them do, a spread of 0.22 eV. The first polarisation lies at 48° from a and the last along b, 90° apart. In between, the strongest absorption falls back to 0.47 per μm, at 7.55 eV.", "Up to 11 eV, the mean ε₂, smoothed, has peaks of 0.82 at 7.8 eV, 0.74 at 9.0 eV and 2.0 at 10.1 eV.", "The remaining notes are on the crystal's structure and ground state.", "The crystal's relaxation moved far from the starting structure.", "The crystal's relaxation began in space group Fm-3m with 10 atoms in the primitive cell, and didn't keep that symmetry.", "The magnetic order is undecided, since the lowest states are too close to rank with confidence."]}, "run_times": {"this_property": ["HSE06 single point with band energies (10 atoms, 48 k-points, bands at 3 k-points, spin-polarised): 35 s on 16 vCPUs (AMD EPYC).", "r²SCAN+U single point with independent-particle optics, 2 runs (10 atoms, 192 k-points, spin-polarised): 16 s (1 k-point for the optics, 22 empty bands) and 2.7 min (42 empty bands) on 16 vCPUs (AMD EPYC).", "Together these used 57 vCPU-minutes."]}}